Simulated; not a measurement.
{"formula": "Na2ErScTe4", "space_group": "P2/m", "property": "effective masses", "method": {"name": "r²SCAN+rVV10 without spin–orbit coupling or phonons, as the bare bands' conductivity masses, averaged over each edge's carriers at 300 K", "program": "Our DFT code and BoltzTraP2 26.3.1", "known_error": "We have no test with 4f electrons in the core, and in our tests against HSE06 with spin–orbit coupling, r²SCAN's mean masses were 8% off for the electrons of 12 semiconductors and 13% off for the holes of nine, which were mostly too light."}, "notes": ["A carrier's mass is the harmonic mean over directions.", "The distance to the next band is the least at one k-point, among the states within 0.1 eV of the edge.", "Spin–orbit coupling on its heavy atoms can change the masses markedly.", "Real 4f levels, which are left out, can lie within the gap, and then take the place of a band edge.", "The remaining notes are on the crystal's structure and ground state.", "Er is calculated as trivalent, with its 4f electrons held in the core, so their moment and levels are left out. Its PAW file is pslibrary's, regenerated with an added f projector that was set by agreement with VASP.", "Without spin–orbit coupling, a narrow gap in r²SCAN+rVV10 of a compound of Sb, Te, Hg or Tl can be too wide as well as too narrow.", "With spin–orbit coupling a gap in r²SCAN+rVV10 is usually too narrow, so it needn't be nearer the real one than the gap without.", "The ground state's values with spin–orbit coupling are our DFT code's without it, plus the changes that VASP finds in r²SCAN, since our DFT code can't add it with our PAW files that hold 4f electrons in the core."], "caution": "The crystal's structure or ground state is in some doubt; see the notes after the results.", "structure": {"cell": {"a": 7.423, "b": 4.29, "c": 7.811, "beta": 108.45}, "sites": [["Na", "1a", 0, 0, 0], ["Na", "1e", 0.5, 0.5, 0], ["Er", "1f", 0, 0.5, 0.5], ["Sc", "1g", 0.5, 0, 0.5], ["Te", "2m", 0.2511, 0, 0.7305], ["Te", "2n", 0.266, 0.5, 0.2745]], "relaxed_in": "r²SCAN+rVV10", "starting_structure": "a calculated one from the Alexandria database"}, "values": {"electron_mass_mₑ": 0.63, "electron_masses_by_direction_mₑ": {"along b": 0.45, "at 2° from the normal to the bc plane": 0.64, "at 2° from c": 1.1}, "electron_density_of_states_mass_mₑ": 1.3, "effective_density_of_conduction_states_at_300_K_per_cm3": 3.5e+19, "conduction_bottom_at": "Γ", "distance_to_the_next_conduction_band_eV": 0.0, "hole_mass_mₑ": 0.48, "hole_masses_by_direction_mₑ": {"along a": 0.32, "along b": 0.36, "normal to the ab plane": 2.8}, "hole_density_of_states_mass_mₑ": 0.87, "effective_density_of_valence_states_at_300_K_per_cm3": 2e+19, "valence_top_at": "Γ", "distance_to_the_next_valence_band_eV": 0.0}, "ground_state": {"method": "r²SCAN+rVV10", "program": "our DFT code", "energy_above_hull_meV_per_atom": 5, "magnetic_order_without_4f_moments": "none"}, "notes_on_the_results": {"notes": ["The remaining notes are on the crystal's structure and ground state.", "The ground state's band edges weren't searched for again with spin–orbit coupling, so its gap with that may be too wide."]}, "run_times": {"this_property": ["Our DFT code, r²SCAN+rVV10 single point with band energies, 5 runs (8 atoms, 48 k-points): from 6 s (bands at 72 k-points) to 18 s (bands at 320 k-points) on 16 vCPUs (Intel Xeon), summing to 50 s.", "BoltzTraP2, band interpolation and Boltzmann transport (8 atoms, 5 bands, 585 irreducible k-points): 8 s on 4 vCPUs (Intel Xeon).", "Together these used 14 vCPU-minutes."]}}